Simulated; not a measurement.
{"material": "MoS₂ on MoSi₂N₄", "family": "stacked monolayers of unlike semiconductors", "design": {"first": "MoSi2N4", "second": "MoS2"}, "what": "The band offsets of one monolayer on another. The barrier for an electron is the second sheet's conduction edge less the first's, and for a hole the first's valence edge less the second's. Where a sheet's two faces are of different elements, the one named last faces the other sheet. A polar sheet's free structure may be given either way up. No sheet's stability was tested. Structures are Cartesian, in Å.", "method": "Each free sheet is relaxed in r²SCAN+rVV10 within its structure type, after a rough relaxation in PBEsol. Its band edges against the vacuum are HSE06's, with r²SCAN's shift by spin–orbit coupling. A slightly strained common cell, relaxed in r²SCAN+rVV10, adds the dipole that joining makes. It stands for a twisted or incommensurate stack, on which the spacing and binding depend. The sheets' mixing of states and screening of each other are left out, as are excitons, and an alloy is one ordered cell. All is in VASP, without spin polarisation.", "check_against_measurements": {"summary": "No barrier for electrons was scored against a measurement in this family. Five between dichalcogenides of Mo, W or Pt were missed by 0.07 eV on average (Baranowski 2017, Li 2021, Catanzaro 2023, Zhao 2024, Zhang 2025). The one that was found for another sheet, from MoS₂ into BN, is converted from two measurements for holes that disagree (Xing 2020, Huberich 2026), and the calculation is 1.3 eV under their mean. The barrier for holes failed its check, mostly through doubtful measurements that it missed by up to 2.8 eV, as from WSe₂ into SnS₂ (Zribi 2019). It was 0.4 to 0.5 eV too small into BN from three dichalcogenides (Ulstrup 2019, Sushko 2020, Magorrian 2022), and 0.4 too large from MoSe₂ into PbI₂ (Xiao 2020). From WS₂ into GaS it is 0.97 eV, against 0.58 for stoichiometric GaS and 0.92 for a sulphur-poor film (Lu 2021). The least change below is a guess from those misses. No binding energy was checked.", "properties": {"barrier for electrons": {"bar": "unchecked", "least_change_taken_as_resolved": "0.6 eV"}}, "failed": {"barrier for holes": "an error in a change of 1.12 eV, against a bar of 0.35 and 1.07 for predicting no change, mostly through three doubtful measurements among nine"}}, "caution": "Some of these results are doubtful; see the notes after them.", "first": {"name": "MoSi2N4", "formula": "MoSi2N4", "structure_type": "seven planes, like MoSi₂N₄", "edges_against_the_facing_vacuum_eV": {"r2SCAN": {"valence": -5.444, "conduction": -3.516}, "HSE06": {"valence": -5.892, "conduction": -3.493}, "HSE06_with_spin_orbit_shift": {"valence": -5.893, "conduction": -3.497}}, "edges_in_this_cell's_zone": ["Γ", "K"], "gap_eV": 2.396, "least_direct_gap_eV": 2.538, "vacuum_rise_from_far_to_facing_side_eV": -0.0, "before_relaxing": {"symbols": ["N", "Si", "N", "Mo", "N", "Si", "N"], "cell": [[2.9484, 0.0, 0.0], [-1.4742, 2.553389, 0.0], [0.0, 0.0, 21.283563]], "positions": [[1.4742, 0.85113, 7.0], [0.0, 1.70226, 7.643982], [0.0, 1.70226, 9.463982], [0.0, 0.0, 10.641782], [0.0, 1.70226, 11.819581], [0.0, 1.70226, 13.639581], [1.4742, 0.85113, 14.283563]]}, "relaxed": {"symbols": ["N", "Si", "N", "Mo", "N", "Si", "N"], "cell": [[2.891217, 0.0, 0.0], [-1.445609, 2.503867, 0.0], [0.0, 0.0, 20.957404]], "positions": [[1.445609, 0.834622, 7.0], [0.0, 1.669245, 7.495911], [0.0, 1.669245, 9.231317], [0.0, -0.0, 10.478702], [0.0, 1.669245, 11.726088], [0.0, 1.669245, 13.461494], [1.445609, 0.834622, 13.957404]]}}, "second": {"name": "MoS2", "formula": "MoS2", "structure_type": "trigonal prisms, like MoS₂", "edges_against_the_facing_vacuum_eV": {"r2SCAN": {"valence": -6.111, "conduction": -4.344}, "HSE06": {"valence": -6.361, "conduction": -4.207}, "HSE06_with_spin_orbit_shift": {"valence": -6.286, "conduction": -4.212}}, "edges_in_this_cell's_zone": ["K", "K"], "gap_eV": 2.074, "least_direct_gap_eV": 2.074, "vacuum_rise_from_far_to_facing_side_eV": 0.0, "before_relaxing": {"symbols": ["S", "Mo", "S"], "cell": [[3.1571, 0.0, 0.0], [-1.57855, 2.734129, 0.0], [0.0, 0.0, 17.153204]], "positions": [[-0.0, 1.822753, 7.0], [0.0, 0.0, 8.576602], [-0.0, 1.822753, 10.153204]]}, "relaxed": {"symbols": ["S", "Mo", "S"], "cell": [[3.174149, 0.0, 0.0], [-1.587075, 2.748894, 0.0], [0.0, 0.0, 17.111484]], "positions": [[-0.0, 1.832596, 7.0], [-0.0, 0.0, 8.555742], [-0.0, 1.832596, 10.111484]]}}, "alignment": "type II, with electrons in MoS₂ and holes in MoSi₂N₄, 1.83 eV apart", "barriers_from_first_into_second_eV": {"electron": -0.567, "hole": 0.245}, "stack": {"principal_strains": [[-0.0243, -0.0243], [0.0262, 0.0262]], "spacing_A": 3.304, "rigid_binding_meV_per_A2": 19.3, "rise_of_second_sheet_by_the_dipole_eV": 0.148, "before_relaxing": {"symbols": ["N", "Si", "N", "Mo", "N", "Si", "N", "N", "Si", "N", "Mo", "N", "Si", "N", "N", "Si", "N", "Mo", "N", "Si", "N", "N", "Si", "N", "Mo", "N", "Si", "N", "S", "Mo", "S", "S", "Mo", "S", "S", "Mo", "S"], "cell": [[5.641906, 0.0, 0.0], [-2.820953, 4.886034, 0.0], [0.0, 0.0, 27.263888]], "positions": [[1.410477, 0.814339, 7.0], [0.0, 1.628678, 7.495911], [0.0, 1.628678, 9.231317], [0.0, 0.0, 10.478702], [0.0, 1.628678, 11.726088], [0.0, 1.628678, 13.461494], [1.410477, 0.814339, 13.957404], [0.0, 3.257356, 7.0], [-1.410477, 4.071695, 7.495911], [-1.410477, 4.071695, 9.231317], [-1.410477, 2.443017, 10.478702], [-1.410477, 4.071695, 11.726088], [-1.410477, 4.071695, 13.461494], [0.0, 3.257356, 13.957404], [4.23143, 0.814339, 7.0], [2.820953, 1.628678, 7.495911], [2.820953, 1.628678, 9.231317], [2.820953, 0.0, 10.478702], [2.820953, 1.628678, 11.726088], [2.820953, 1.628678, 13.461494], [4.23143, 0.814339, 13.957404], [2.820953, 3.257356, 7.0], [1.410476, 4.071695, 7.495911], [1.410476, 4.071695, 9.231317], [1.410476, 2.443017, 10.478702], [1.410476, 4.071695, 11.726088], [1.410476, 4.071695, 13.461494], [2.820953, 3.257356, 13.957404], [2.190635, 0.17, 20.263888], [3.130953, 1.798678, 18.708146], [2.190635, 0.17, 17.152404], [-0.630318, 1.798678, 20.263888], [0.31, 3.427356, 18.708146], [-0.630318, 1.798678, 17.152404], [2.190635, 3.427356, 20.263888], [0.31, 0.17, 18.708146], [2.190635, 3.427356, 17.152404]]}, "relaxed": {"symbols": ["N", "Si", "N", "Mo", "N", "Si", "N", "N", "Si", "N", "Mo", "N", "Si", "N", "N", "Si", "N", "Mo", "N", "Si", "N", "N", "Si", "N", "Mo", "N", "Si", "N", "S", "Mo", "S", "S", "Mo", "S", "S", "Mo", "S"], "cell": [[5.641906, 0.0, 0.0], [-2.820953, 4.886034, 0.0], [0.0, 0.0, 27.412115]], "positions": [[1.410314, 0.814412, 7.000323], [4.9e-05, 1.628639, 7.525785], [-0.000132, 1.628634, 9.25841], [-4.2e-05, 0.00014, 10.526878], [-0.001078, 1.629278, 11.79554], [-0.002173, 1.629509, 13.525546], [1.409139, 0.815673, 14.047144], [-0.00015, 3.257436, 7.0], [-1.410392, 4.071683, 7.525743], [-1.410628, 4.071824, 9.25824], [4.231333, 2.443174, 10.526235], [-1.409179, 4.072226, 11.793982], [-1.408728, 4.072969, 13.523048], [0.000464, 3.258272, 14.051784], [4.231254, 0.814386, 7.000076], [2.820995, 1.628628, 7.52573], [2.820848, 1.628796, 9.258135], [2.821184, -9.4e-05, 10.525619], [2.82104, 1.627759, 11.793616], [2.820745, 1.62761, 13.522368], [4.229961, 0.812764, 14.049704], [2.820839, 3.257429, 7.000409], [1.410548, 4.071655, 7.525739], [1.410764, 4.07155, 9.258294], [1.410202, 2.442881, 10.526609], [1.41007, 4.071539, 11.794664], [1.411224, 4.070642, 13.523963], [2.823531, 3.256559, 14.042534], [2.19021, 0.171348, 20.411776], [3.1313, 1.798296, 18.879273], [2.193454, 0.16583, 17.350865], [-0.63128, 1.797127, 20.411635], [0.309633, 3.427129, 18.885096], [-0.627219, 1.801749, 17.350538], [2.192257, 3.427201, 20.412115], [0.310477, 0.170167, 18.880105], [2.184409, 3.429079, 17.353644]]}}, "notes_on_the_results": {"warnings": ["One barrier is too near zero for this method to settle the type of alignment."]}, "run_times": ["r²SCAN+rVV10 relaxation of a free sheet in VASP, on 11×11 k-points (7 atoms): 274 s on 16 vCPUs (AMD EPYC).", "r²SCAN and HSE06 bands of a free sheet in VASP, on 18×18 k-points, 2 runs (3 to 7 atoms): 207 to 652 s each on 16 vCPUs (AMD EPYC).", "r²SCAN bands of a free sheet with spin–orbit coupling in VASP, on 36×36 k-points, 2 runs (3 to 7 atoms): 238 to 865 s each on 16 vCPUs (AMD EPYC).", "r²SCAN+rVV10 relaxation of a free sheet in VASP, on 10×10 k-points (3 atoms): 214 s on 16 vCPUs (AMD EPYC).", "r²SCAN+rVV10 search for the stack's spacing in VASP, on 4×4 k-points (37 atoms): 1,161 s on 16 vCPUs (Intel Xeon).", "r²SCAN+rVV10 relaxation of the stack in VASP, on 4×4 k-points (37 atoms): 1,002 s on 16 vCPUs (AMD EPYC).", "r²SCAN+rVV10 energy and dipole of the stack in VASP, on 4×4 k-points (37 atoms): 302 s on 16 vCPUs (AMD EPYC).", "r²SCAN+rVV10 energy and dipole of the stack's lower sheet in VASP, on 4×4 k-points (28 atoms): 285 s on 16 vCPUs (AMD EPYC).", "r²SCAN+rVV10 energy and dipole of the stack's upper sheet in VASP, on 4×4 k-points (9 atoms): 114 s on 16 vCPUs (AMD EPYC)."]}